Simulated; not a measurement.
{"formula": "C14H12O8SZn", "space_group": "P2/c", "property": "Bader charges", "method": {"name": "r²SCAN+rVV10, with Bader's analysis of the density", "program": "our DFT code", "known_error": "In our tests on over 100 crystals, our DFT code's and VASP's mean charges of an element differed by 0.01 e in the median, and by about 0.3 e at most, in perchlorates, where our DFT code's match a calculation with all the electrons."}, "notes": ["Sites are numbered by element in the order of the structure's list, and are given only where an element's atoms differ by 0.05 e or more.", "A Bader charge is not an oxidation state: in a salt it's usually smaller, and in an alloy it also counts how the atoms share the space.", "Our own script averages the atoms' charges, and gives any maximum of the density on a bond between two like atoms of a non-metal or metalloid to those atoms.", "The remaining notes are on the crystal's structure and ground state.", "The gap in r²SCAN+rVV10 is typically 20 to 30% too narrow, by our tests."], "structure": {"cell": {"a": 13.032, "b": 4.922, "c": 12.026, "beta": 116.23}, "sites": [["Zn", "2e", 0, 0.0423, 0.25], ["H", "4g", 0.0712, 0.2388, 0.6028], ["H", "4g", 0.0992, 0.4001, 0.7302], ["H", "4g", 0.1357, 0.3251, 0.1149], ["H", "4g", 0.2879, 0.0094, 0.2502], ["H", "4g", 0.3236, 0.4887, 0.9057], ["H", "4g", 0.4751, 0.1747, 0.039], ["C", "4g", 0.1346, 0.3642, 0.4292], ["C", "4g", 0.2117, 0.2976, 0.1014], ["C", "4g", 0.2222, 0.4341, 0.0053], ["C", "4g", 0.2958, 0.118, 0.176], ["C", "4g", 0.316, 0.3846, 0.981], ["C", "4g", 0.39, 0.0762, 0.1524], ["C", "4g", 0.4008, 0.2065, 0.0555], ["O", "4g", 0.0711, 0.229, 0.6854], ["O", "4g", 0.0688, 0.2531, 0.4659], ["O", "4g", 0.1287, 0.3059, 0.3223], ["O", "4g", 0.4567, 0.2917, 0.8245], ["S", "2f", 0.5, 0.8542, 0.25]], "relaxed_in": "r²SCAN+rVV10", "starting_structure": "a measured one from the Crystallography Open Database"}, "values": {"mean_charges_e": {"Zn": 1.41, "H": 0.29, "C": 0.2, "O": -1.29, "S": 2.66}, "charges_of_unlike_sites_e": {"H1": 0.67, "H2": 0.64, "H3": 0.09, "H4": 0.11, "H5": 0.11, "H6": 0.1, "C1": 1.67, "C2": 0.0, "C3": -0.03, "C4": 0.0, "C5": -0.01, "C6": -0.22, "C7": 0.01, "O1": -1.28, "O2": -1.27, "O3": -1.25, "O4": -1.38}, "mean_basin_volumes_Å3": {"Zn": 10.4, "H": 4.5, "C": 10.2, "O": 16.3, "S": 6.9}}, "ground_state": {"method": "r²SCAN+rVV10", "program": "our DFT code", "energy_above_hull_meV_per_atom": 194, "magnetic_order": "none"}, "run_times": {"this_property": ["Our DFT code, r²SCAN+rVV10 single point with Bader charges (72 atoms, 60 k-points): 37 s on 16 vCPUs (AMD EPYC)."]}}